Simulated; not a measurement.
{"formula": "C5H6ClN3O", "space_group": "P2_1/c", "property": "relaxed structure and formation energy", "method": {"name": "r²SCAN+rVV10", "program": "dft", "known_error": "On molecular and organic crystals with hydrogen in our tests, none with a Hubbard U, it put 14 formation energies 0.1 eV per atom below their measured enthalpies, and made volumes 5% too small, on average. Its competing phases and elements may have used any of our builds. Put on one zero, their energies agreed within 0.13 meV per atom in nine of ten, but about one magnetic run in fifty ended in another state."}, "notes": ["The hull is built from a list of measured and predicted phases of these elements, in the same method. Most of those were relaxed by a learned potential and then loosely by DFT, which in a few left the potential's cell as it was.", "The formation energy leaves out zero-point energy, which matters with so much hydrogen, and in our tests those of compounds rich in N–H bonds lay 0.06 to 0.19 eV per atom below their measured enthalpies.", "The cohesive energy is relative to free atoms, and not to free molecules.", "An organic compound can lie far above the hull and still keep, since its bonds change only over high barriers.", "The groups are judged by their atoms' distances, and leave out bonds to metals.", "A label such as C1 counts that element's sites, in the structure's order.", "The formation energy is relative to graphite, H₂ molecules, O₂ molecules, N₂ molecules and Cl₂ molecules.", "In a crystal of molecules, the gap in r²SCAN+rVV10 was typically 35 to 45% narrower than by G₀W₀ in our tests."], "values": {"formation_energy_eV_per_atom": -0.23, "energy_above_hull_meV_per_atom": 252, "cohesive_energy_eV_per_atom": 4.67, "band_gap_eV": 3.61, "gap_is_direct": false, "least_direct_gap_eV": 3.62, "density_g_per_cm3": 1.66, "volume_Å3_per_atom": 9.98, "magnetic_order": "none", "covalent_groups_of_non_metals_per_formula_unit": {"C5H6ClN3O": 1}, "dimensions_of_bonding": 0, "is_polar": false, "nearest_neighbours_Å": {"H–N": 1.01, "C–H": 1.08, "C–N": 1.32, "C–O": 1.34, "C–Cl": 1.75}, "neighbours": {"C1": "1 N at 1.32 Å, 1 C at 1.38 Å (N–C–C 126°) and 1 Cl at 1.75 Å", "C2": "1 H at 1.08 Å and 2 C at 1.38 and 1.40 Å (C–C–C 113°)", "C3": "3 N (1 at 1.33 and 2 at 1.35 Å)", "C4": "1 N at 1.32 Å, 1 O at 1.34 Å and 1 C at 1.40 Å", "C5": "3 H at 1.09 Å and 1 O at 1.44 Å", "H1": "1 N at 1.02 Å, facing 1 N at 1.97 Å (N–H···N 178°)", "H2, H3, H5 and H6": "1 C at 1.08 to 1.09 Å", "H4": "1 N at 1.01 Å, facing 1 O at 2.04 Å (N–H···O 169°)", "O": "2 C at 1.34 and 1.44 Å (118° apart)", "N1 and N3": "2 C at 1.32 to 1.35 Å (115 to 116° apart)", "N2": "2 H at 1.01 and 1.02 Å (121° apart) and 1 C at 1.33 Å", "Cl": "1 C at 1.75 Å"}, "lowest_mixture_of_other_formulas": [{"formula": "NH4Cl", "space_group": "P-43m", "share_of_atoms": 0.375, "formation_energy_eV_per_atom": -0.706, "structure_is_from": "the Materials Project"}, {"formula": "C", "share_of_atoms": 0.289}, {"formula": "NH4HCO3", "space_group": "Pccn", "share_of_atoms": 0.156, "formation_energy_eV_per_atom": -0.965, "structure_is_from": "the Materials Project"}, {"formula": "N2", "space_group": "P4_2/mnm", "share_of_atoms": 0.094, "formation_energy_eV_per_atom": -0.047, "structure_is_from": "the Materials Project"}, {"formula": "NH4CH2O2N", "space_group": "Ibam", "share_of_atoms": 0.086, "formation_energy_eV_per_atom": -0.731, "structure_is_from": "the Materials Project"}], "energy_above_that_mixture_meV_per_atom": 252}, "measured": ["The calculation began from the structure of COD 2236930 (doi:10.1107/S160053681204528X).", "Measured: volume 10.41 Å³/atom (100 K, diffraction)."], "structure": {"cell": {"a": 3.671, "b": 16.395, "c": 10.658, "beta": 95.04}, "sites": [["C", "4e", 0.0416, 0.1092, 0.2392], ["C", "4e", 0.1588, 0.1863, 0.2741], ["C", "4e", 0.1772, 0.1258, 0.0382], ["C", "4e", 0.2945, 0.2303, 0.1754], ["C", "4e", 0.4331, 0.6486, 0.8954], ["H", "4e", 0.1071, 0.0368, 0.9042], ["H", "4e", 0.158, 0.2113, 0.3679], ["H", "4e", 0.2536, 0.6861, 0.9473], ["H", "4e", 0.2941, 0.1299, 0.8564], ["H", "4e", 0.2853, 0.5982, 0.8483], ["H", "4e", 0.3441, 0.1255, 0.5398], ["O", "4e", 0.4237, 0.1949, 0.7037], ["N", "4e", 0.0461, 0.0769, 0.1262], ["N", "4e", 0.1823, 0.0959, 0.9221], ["N", "4e", 0.3021, 0.2026, 0.0596], ["Cl", "4e", 0.1235, 0.5454, 0.1473]], "relaxed_in": "r²SCAN+rVV10", "before_relaxation": {"source": "a measured one from the Crystallography Open Database", "space_group": "P2_1/c", "cell": {"a": 3.768, "b": 16.445, "c": 10.787, "beta": 94.55}, "sites": [["C", "4e", 0.051, 0.1095, 0.2396], ["C", "4e", 0.1662, 0.1862, 0.2736], ["C", "4e", 0.1863, 0.1257, 0.0408], ["C", "4e", 0.3, 0.23, 0.1759], ["C", "4e", 0.4336, 0.6486, 0.8938], ["H", "4e", 0.124, 0.0475, 0.9109], ["H", "4e", 0.1563, 0.2075, 0.3552], ["H", "4e", 0.268, 0.6826, 0.9366], ["H", "4e", 0.278, 0.1245, 0.8719], ["H", "4e", 0.3073, 0.6008, 0.8583], ["H", "4e", 0.3714, 0.1309, 0.5468], ["O", "4e", 0.4244, 0.1948, 0.7042], ["N", "4e", 0.0552, 0.0769, 0.1273], ["N", "4e", 0.1943, 0.0959, 0.9256], ["N", "4e", 0.3094, 0.2026, 0.0612], ["Cl", "4e", 0.1136, 0.5463, 0.1484]]}}, "notes_on_the_results": {"notes": ["DFT reaches this structure both by itself and after a learned potential has taken the relaxation's first steps. No distortion of lower symmetry was looked for, except any that an order of spins or orbitals brings, so the crystal may be unstable against one.", "The strongest bonds, judged by their lengths, form separate C₅H₆ON₃Cl groups, and the shortest contact between those is H–N at 1.97 Å. Between atoms other than H it is N–N at 2.99 Å.", "Another structure of this formula, a measured one (COD 2010031) in space group Pnma, made of separate C₅H₆ON₃Cl molecules whose atoms are bonded differently, lies 35 meV per atom above the crystal.", "No moments survive from a start with parallel spins.", "The band gap is indirect, from Γ to the zone-boundary point k = (0, 0.5, 0.5). The least direct gap lies at Γ. Here k is in the reciprocal axes of the conventional cell."]}, "run_times": {"relaxation_and_ground_state": ["The learned potential PET-MAD, first guess at the structure, which DFT may not use (64 atoms): 27 s on 4 vCPUs (Intel Xeon).", "r²SCAN+rVV10 single point, 2 runs (64 atoms, 16 k-points, spin-polarised): 25 to 27 s each on 16 vCPUs (Intel Xeon).", "r²SCAN+rVV10 relaxation, 5 runs (64 atoms): from 19 s (16 k-points, 2 steps) to 1.9 min (16 k-points, 15 steps) on 16 vCPUs (Intel Xeon), summing to 3.6 min.", "r²SCAN+rVV10 single point with band energies, 2 runs (64 atoms, 16 k-points): 17 s (bands at 12 k-points) and 32 s (bands at 47 k-points) on 16 vCPUs (Intel Xeon).", "Together these used 86 vCPU-minutes."]}}